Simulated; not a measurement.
{"formula": "Ti0.75Zr2.25Si", "space_group": "P4_2/n", "property": "random alloy", "of": {"alloy": "(Ti1-xZrx)3Si", "x": 0.75}, "method": {"name": "r²SCAN on a special quasirandom cell of 64 atoms, at 0 K and without the entropy of mixing", "program": "The DFT code, and icet 4.0 for the arrangement", "known_error": "We have no test on such alloys, and in our tests on eight alloys of two metals, the mixing energy missed the measured or fitted one by 17 meV per atom on average, and by 48 in Cu–Au."}, "notes": ["In our tests on metals, r²SCAN made strong magnets' moments 14% too large on average, and gave moments to many that have no magnetic order, which can also shift a mixing energy.", "Ti is spread evenly over 3 kinds of site, though real atoms may prefer one.", "The formation energy is relative to ω-Zr (lower in r²SCAN than its usual form), ω-Ti (lower in r²SCAN than its usual form) and diamond Si."], "values": {"mixing_energy_meV_per_atom": 34.8, "interaction_parameter_eV_per_shared_site": 0.247, "formation_energy_eV_per_atom": -0.544, "net_spin_moment_μB_per_atom": 0.0, "mean_sizes_of_spin_moments_in_atomic_spheres_μB": {"Zr": 0.07, "Ti": 0.46}, "density_g_per_cm3": 5.68, "volume_Å3_per_atom": 19.67, "volume_above_vegards_law_percent": 0.7}, "structure": {"origin_choice": 2, "cell": {"a": 10.829, "c": 5.368}, "sites": [[{"Ti": 0.25, "Zr": 0.75}, "8g", 0.0337, 0.5707, 0.2414], [{"Ti": 0.25, "Zr": 0.75}, "8g", 0.1108, 0.2219, 0.0273], [{"Ti": 0.25, "Zr": 0.75}, "8g", 0.1416, 0.6673, 0.7163], ["Si", "8g", 0.045, 0.2074, 0.5371]], "relaxed_in": "r²SCAN", "starting_structure": "one between the relaxed Ti3Si and Zr3Si, both begun in the structure of Ti3Si, which is a calculated one from the Materials Project"}, "ground_state": {"method": "r²SCAN", "program": "dft", "energy_above_hull_meV_per_atom": 84}, "notes_on_the_results": {"notes": ["Among measured and predicted phases the hull is of ZrTiSi (P-62m), Zr and Zr2Si (I4/mcm), and lies 49 meV per atom below the end members in this structure, from which the mixing energy is taken.", "The mixing energy takes the end members on the cell's own k-points, and would be 34.8 meV per atom with them on their usual meshes. In our tests on small cells of metals, the k-points left errors of up to 4 meV per atom in the mixing energy.", "The cell's spins were started in the antiferromagnetic order that was found for Ti3Si. No other start was tried, so a lower state may exist, and a real alloy's spins may be disordered. The mixing energy is taken from each end member's own lowest state, which for Zr3Si has no moments.", "The structure is the supercell's average, in Ti3Si's symmetry, and the atoms lie up to 0.14 Å from its sites. A learned potential took the relaxation's first steps, and DFT finished it."]}, "run_times": {"this_property": ["The learned potential PET-MAD, first guess at the structure, which DFT may not use, 2 runs (32 atoms): 13 to 18 s each on 4 vCPUs (AMD EPYC).", "r²SCAN single point, 29 runs (32 atoms): from 26 s (72 k-points, light settings) to 9.3 min (72 k-points, spin-polarised, light settings) on 4 vCPUs, summing to 1.9 h.", "r²SCAN single point, 8 runs: from 6 s (32 atoms, 64 k-points, light settings) to 2.0 min (32 atoms, 72 k-points, spin-polarised, light settings) on 16 vCPUs, summing to 5.4 min.", "r²SCAN single point, 4 runs (spin-polarised): from 4 s (64 atoms, 32 k-points, light settings) to 5 s (32 atoms, 180 k-points) on one H100 GPU, summing to 17 s.", "r²SCAN relaxation (32 atoms, 72 k-points, 5 steps): 21 s on 16 vCPUs (Intel Xeon).", "r²SCAN relaxation, 3 runs (32 atoms, 72 k-points, spin-polarised, 6 steps): 6 s each on one H100 GPU, summing to 18 s.", "r²SCAN single point, 26 runs (32 atoms, 72 k-points, spin-polarised, light settings): 2.6 to 70 min each on 4 vCPUs, summing to 11 h.", "r²SCAN single point, 4 runs (32 atoms, 72 k-points, spin-polarised, light settings): 54 s to 13 min each on 16 vCPUs, summing to 27 min.", "r²SCAN single point, 9 runs (32 atoms, 72 k-points, spin-polarised, light settings): 5.4 to 6.4 min each on 32 vCPUs (AMD EPYC), summing to 54 min.", "r²SCAN single point, 8 runs (32 atoms, 72 k-points, spin-polarised, light settings): 13 s to 2.9 min each on one H100 GPU, summing to 15 min.", "r²SCAN single point, with its SCF unconverged, 12 runs (32 atoms, 72 k-points, spin-polarised, light settings): 28 min to 1.9 h each on 4 vCPUs, summing to 14 h.", "r²SCAN single point, with its SCF unconverged (32 atoms, 72 k-points, spin-polarised, light settings): 8.2 min on 16 vCPUs (AMD EPYC).", "r²SCAN single point with band energies (32 atoms, 180 k-points, bands at 83 k-points, spin-polarised): 2.4 min on 16 vCPUs (AMD EPYC).", "r²SCAN single point (32 atoms, 12 k-points, spin-polarised): 2.2 min on 4 vCPUs (Intel Xeon).", "r²SCAN single point, 27 runs: from 11 s (32 atoms, 72 k-points, light settings) to 22 min (64 atoms, 72 k-points, spin-polarised) on 16 vCPUs (Intel Xeon), summing to 54 min.", "r²SCAN relaxation, 2 runs: 28 s (32 atoms, 72 k-points, 6 steps) and 22 min (64 atoms, 36 k-points, spin-polarised, 5 steps) on 16 vCPUs (Intel Xeon).", "r²SCAN single point with band energies (32 atoms, 72 k-points, bands at 71 k-points): 42 s on 16 vCPUs (Intel Xeon).", "The learned potential PET-OMat, relaxations of the shaken end members, with the choice of their supercell (64 atoms): 20 s on 4 vCPUs (AMD EPYC).", "icet and the learned potential PET-OMat, search for a special quasirandom structure, and its relaxation to start DFT from (64 atoms): 46 s on 4 vCPUs (AMD EPYC).", "Together these used 170 vCPU-hours and 15 min of an H100.", "Its runs, timed or not, include those on its pure end members."]}}